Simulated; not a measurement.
{"formula": "La2Cu7Zn2Al", "space_group": "P2/m", "property": "electric field gradients and quadrupole couplings", "method": {"name": "r²SCAN", "program": "dft", "known_error": "In our tests on 74 crystals, 83 quadrupole couplings of various elements lay typically 10% from the measured ones, and within 25% four times in five, though small ones can be far off."}, "notes": ["The gradients are for atoms at rest. Vzz is the tensor's principal value of largest size. A coupling is the size of eQVzz/h, for the isotope's tabulated quadrupole moment Q (Stone, IAEA, INDC(NDS)-0833, 2021). A site's number counts its element's sites in the structure's order."], "caution": "Some of these results are doubtful; see the notes after them.", "values": {"sites": {"La": {"Vzz_1e21_V_per_m2": 5.97, "asymmetry": 0.22, "isotope": "139La", "quadrupole_coupling_size_MHz": 29.7, "highest_NQR_line_MHz": 6.34}, "Cu1": {"Vzz_1e21_V_per_m2": 4.36, "asymmetry": 0.09, "Vzz_axis": "at 89° to its shortest bond (to Cu)", "isotope": "63Cu", "quadrupole_coupling_size_MHz": 23.2, "highest_NQR_line_MHz": 11.6}, "Cu2": {"Vzz_1e21_V_per_m2": 4.33, "asymmetry": 0.07, "Vzz_axis": "at 88° to its shortest bond (to Cu)", "isotope": "63Cu", "quadrupole_coupling_size_MHz": 23.1, "highest_NQR_line_MHz": 11.5}, "Cu3": {"Vzz_1e21_V_per_m2": -3.15, "asymmetry": 0.65, "Vzz_axis": "along b", "isotope": "63Cu", "quadrupole_coupling_size_MHz": 16.8, "highest_NQR_line_MHz": 8.94}, "Cu4": {"Vzz_1e21_V_per_m2": -2.75, "asymmetry": 0.64, "Vzz_axis": "along b", "isotope": "63Cu", "quadrupole_coupling_size_MHz": 14.6, "highest_NQR_line_MHz": 7.79}, "Cu5": {"Vzz_1e21_V_per_m2": -3.26, "asymmetry": 0.64, "Vzz_axis": "along b", "isotope": "63Cu", "quadrupole_coupling_size_MHz": 17.3, "highest_NQR_line_MHz": 9.25}, "Zn": {"Vzz_1e21_V_per_m2": 3.02, "asymmetry": 0.26, "isotope": "67Zn", "quadrupole_coupling_size_MHz": 8.92, "highest_NQR_line_MHz": 2.64}, "Al": {"Vzz_1e21_V_per_m2": 1.19, "asymmetry": 0.51, "isotope": "27Al", "quadrupole_coupling_size_MHz": 4.21, "highest_NQR_line_MHz": 1.21}}}, "structure": {"cell": {"a": 5.198, "b": 4.144, "c": 9.089, "beta": 90}, "sites": [["La", "2m", 0.2492, 0, 0.248], ["Cu", "1b", 0, 0.5, 0], ["Cu", "1e", 0.5, 0.5, 0], ["Cu", "1f", 0, 0.5, 0.5], ["Cu", "2m", 0.2467, 0, 0.5791], ["Cu", "2m", 0.2496, 0, 0.9215], ["Zn", "2n", 0.2487, 0.5, 0.7552], ["Al", "1h", 0.5, 0.5, 0.5]], "relaxed_in": "r²SCAN", "starting_structure": "a calculated one, made by putting other elements into a structure from the Materials Project or the Crystallography Open Database and relaxing it with the learned potential PET-OMat"}, "ground_state": {"method": "r²SCAN", "program": "dft", "energy_above_hull_meV_per_atom": 2, "magnetic_order": "none"}, "notes_on_the_results": {"notes": ["At Cu4, a coarser mesh of k-points changes the gradient by 7%.", "By Löwdin's projections, Cu1's d orbitals hold 9.77 electrons, and dxy + dx²−y² − (dxz + dyz)/2 − dz² is 0.00, with z along the axis of Vzz; Cu2's d orbitals hold 9.78 electrons, and dxy + dx²−y² − (dxz + dyz)/2 − dz² is 0.00, with z along the axis of Vzz; Cu5's d orbitals hold 9.75 electrons, and dxy + dx²−y² − (dxz + dyz)/2 − dz² is 0.00, with z along the axis of Vzz. These counts move charge from anions to cations, so they compare only between sites with like neighbours, and to about 0.03 electron. A positive imbalance makes Vzz more positive, but uneven p orbitals, which aren't counted, often outweigh it.", "At La, Zn and Al, a coarser mesh of k-points may change the gradient by up to a quarter, or by 0.04 × 10²¹ V/m² where it is small."]}, "run_times": {"this_property": ["r²SCAN single point with electric field gradients, 2 runs (12 atoms): 25 s (448 k-points) and 45 s (936 k-points) on 16 vCPUs (AMD EPYC).", "r²SCAN single point (12 atoms, 448 k-points): 28 s on 16 vCPUs (AMD EPYC).", "Together these used 26 vCPU-minutes."]}}